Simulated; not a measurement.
{"formula": "Mg3IrZn2", "space_group": "P2/m", "property": "Bader charges", "method": {"name": "r²SCAN, with Bader's analysis of the density", "program": "our DFT code", "known_error": "In our tests on over 100 crystals, our DFT code's and VASP's mean charges of an element differed by 0.01 e in the median, and by about 0.3 e at most, in perchlorates, where our DFT code's match a calculation with all the electrons."}, "notes": ["A Bader charge is not an oxidation state: in a salt it's usually smaller, and in an alloy it also counts how the atoms share the space.", "Our own script averages the atoms' charges, and gives any maximum of the density on a bond between two like atoms of a non-metal or metalloid to those atoms.", "Electrons between the atoms, as in an electride, count as an atom's unless the density has a maximum there.", "The values leave out spin–orbit coupling."], "structure": {"cell": {"a": 4.441, "b": 3.216, "c": 7.109, "beta": 108.07}, "sites": [["Mg", "1a", 0, 0, 0], ["Mg", "2m", 0.3364, 0, 0.6781], ["Ir", "1e", 0.5, 0.5, 0], ["Zn", "2n", 0.1651, 0.5, 0.3222]], "relaxed_in": "r²SCAN", "starting_structure": "a calculated one from the Alexandria database"}, "values": {"mean_charges_e": {"Mg": 1.58, "Ir": -2.49, "Zn": -1.13}, "mean_basin_volumes_Å3": {"Mg": 5.6, "Ir": 31.3, "Zn": 24.1}}, "ground_state": {"method": "r²SCAN", "program": "our DFT code", "energy_above_hull_meV_per_atom": 112, "magnetic_order": "none"}, "notes_on_the_results": {"notes": ["The remaining notes are on the crystal's structure and ground state.", "The crystal's structure is within 0.1 Å of space group Cmmm."]}, "run_times": {"this_property": ["Our DFT code, r²SCAN single point with Bader charges (6 atoms, 968 k-points): 39 s on 4 vCPUs (Intel Xeon)."]}}